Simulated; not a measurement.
{"formula": "GdFeC2", "space_group": "Amm2", "property": "magnetic ground state among collinear orders", "method": {"name": "r²SCAN", "program": "dft", "known_error": "On metals of V to Ni other than oxides and halides in our tests, it told rightly whether a magnet has a net moment or is an antiferromagnet in 82 of 96, made strong magnets' net moments 14% too large on average, and gave moments to 13 of 22 that have no magnetic order. Its competing phases and elements may have used one too. Put on one zero, their energies agreed within 0.13 meV per atom in nine of ten, but about one magnetic run in fifty ended in another state."}, "notes": ["The moments are spins alone, and a site's is that within a sphere whose radius is about 0.4 of its atom's shortest bond.", "A real form can lie above another if it is made at high pressure or temperature. DFT can also misrank two forms, as r²SCAN puts rutile above anatase, and hcp Co above bcc.", "r²SCAN puts the magnetic metals Cr, Fe and Co too low in energy beside many of their compounds, so one that has been made can seem unstable, most of all where that element is among its competing phases.", "r²SCAN can give a metal moments that are too large, or that the real one lacks, and can choose the wrong order."], "caution": "Some of these results are doubtful; see the notes after them.", "values": {"magnetic_order": "antiferromagnetic", "kind_of_order_is_decided_in_this_method": false, "net_moment_μB_per_formula_unit": 0.0, "site_moments_μB": {"Gd": [6.96, -6.96], "Fe": [1.83, -1.83]}, "list_of_orders": [{"order": "spins opposed in all of the Fe–Fe pairs at 3.72 Å, all at 3.76 Å, all of the Gd–Gd pairs at 3.72 Å, all at 3.76 Å and half of the Fe–Gd pairs at 2.99 Å", "energy_meV_per_magnetic_atom": -27}, {"order": "spins opposed in all of the Fe–Fe pairs at 3.72 Å, all at 3.76 Å, all of the Gd–Gd pairs at 3.72 Å, half at 3.76 Å and half of the Fe–Gd pairs at 2.99 Å", "energy_meV_per_magnetic_atom": -26}, {"order": "spins opposed in all of the Fe–Fe pairs at 3.72 Å, all at 3.76 Å, all of the Gd–Gd pairs at 3.72 Å, none at 3.76 Å and half of the Fe–Gd pairs at 2.99 Å", "energy_meV_per_magnetic_atom": -26}, {"order": "the ground state's order (spins opposed in all of the Fe–Fe pairs at 3.72 Å, half at 3.76 Å, all of the Gd–Gd pairs at 3.72 Å, half at 3.76 Å and half of the Fe–Gd pairs at 2.99 Å)", "energy_meV_per_magnetic_atom": -23}, {"order": "Fe opposed to Gd (spins opposed in none of the Fe–Fe pairs at 3.72 Å, none at 3.76 Å, none of the Gd–Gd pairs at 3.72 Å, none at 3.76 Å and all of the Fe–Gd pairs at 2.99 Å)", "energy_meV_per_magnetic_atom": -22}, {"order": "parallel spins", "energy_meV_per_magnetic_atom": 0}]}, "structure": {"cell": {"a": 3.807, "b": 4.535, "c": 5.919}, "sites": [["Gd", "2a", 0, 0, 0], ["Fe", "2b", 0.5, 0, 0.4067], ["C", "4e", 0.5, 0.1553, 0.7169]], "relaxed_in": "r²SCAN", "starting_structure": "a calculated one from the Materials Project"}, "ground_state": {"method": "r²SCAN", "program": "dft", "energy_above_hull_meV_per_atom": 19}, "notes_on_the_results": {"notes": ["By their coarse meshes of k-points, the list's energies can be several meV off.", "Another structure of this formula, one from our own calculations in space group Cc, lies 14 meV per atom below the crystal.", "The magnetic order is undecided, since the lowest states are too close to rank with confidence. One of them has a net moment of 5.3 μB per formula unit, and the values are for another. Fe spins are opposed in half of the Fe–Fe pairs at 3.73 Å and in all at 3.81 Å. Gd spins are opposed in half of the Gd–Gd pairs at 3.73 Å and in all at 3.81 Å. The spins form alternating (111) layers, 2.6 Å apart.", "This is the lowest state found from 17 collinear starts. The list's distances and energies, per Gd or Fe atom, are from rougher runs with fewer k-points, on the structure relaxed from parallel spins. With the two compared states relaxed and with the full k-points, this state lies 41 meV per Gd or Fe atom below parallel spins. The order that is lowest in the list ends 9.6 meV per Gd or Fe atom above this one. The list leaves out further states, from −23 up.", "In its magnetic order, a distortion strains the crystal by up to 1.0% and shifts atoms by up to 0.02 Å, which is averaged out in the structure that is given."]}}